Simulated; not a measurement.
{"formula": "Hf3TiSb2As2", "space_group": "P3m1", "property": "Bader charges", "method": {"name": "r²SCAN, with Bader's analysis of the density", "program": "our DFT code", "known_error": "In our tests on over 100 crystals, our DFT code's and VASP's mean charges of an element differed by 0.01 e in the median, and by about 0.3 e at most, in perchlorates, where our DFT code's match a calculation with all the electrons."}, "notes": ["Sites are numbered by element in the order of the structure's list, and are given only where an element's atoms differ by 0.05 e or more.", "A Bader charge is not an oxidation state: in a salt it's usually smaller, and in an alloy it also counts how the atoms share the space.", "Our own script averages the atoms' charges, and gives any maximum of the density on a bond between two like atoms of a non-metal or metalloid to those atoms.", "Electrons between the atoms, as in an electride, count as an atom's unless the density has a maximum there.", "The values leave out spin–orbit coupling."], "values": {"mean_charges_e": {"Hf": 1.59, "Ti": 1.37, "Sb": -1.29, "As": -1.78}, "charges_of_unlike_sites_e": {"Sb1": -1.24, "Sb2": -1.35, "As1": -1.82, "As2": -1.74}, "mean_basin_volumes_Å3": {"Hf": 14.9, "Ti": 11.2, "Sb": 30.9, "As": 25.3}}, "structure": {"cell": {"a": 3.866, "c": 13.002}, "sites": [["Hf", "1a", 0, 0, 0], ["Hf", "1a", 0, 0, 0.29], ["Hf", "1b", "1/3", "2/3", 0.5113], ["Ti", "1b", "1/3", "2/3", 0.792], ["Sb", "1a", 0, 0, 0.6566], ["Sb", "1b", "1/3", "2/3", 0.1453], ["As", "1c", "2/3", "1/3", 0.4006], ["As", "1c", "2/3", "1/3", 0.8892]], "relaxed_in": "r²SCAN", "starting_structure": "a calculated one from the Open Quantum Materials Database"}, "ground_state": {"method": "r²SCAN", "program": "our DFT code", "energy_above_hull_meV_per_atom": 1, "magnetic_order": "none"}, "run_times": {"this_property": ["Our DFT code, r²SCAN single point with Bader charges (8 atoms, 676 k-points): 45 s on 4 vCPUs (AMD EPYC)."]}}